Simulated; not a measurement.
{"series": "CH3N(C)CH2CH2N(CH)CH3*, on the clean faces of conductors", "what_changes": "the face", "about": "These values are gathered from the members' own records, and the series may have further members that aren't given here. A pair of members is compared in the methods that have both. The methods disagree on it if two put it in opposite orders, each by more than any stated margin, and it's otherwise too close to tell if one is within that margin. Signs are counted likewise. A percentage is null where the mean size is within the margin. Agreement between methods doesn't show that they're right.", "quantities": [{"quantity": "the energy of 6 CH4(g) + 2 NH3(g) → CH3N(C)CH2CH2N(CH)CH3* + 9.5 H2(g), in eV", "methods_and_checks": ["Plane-wave PAW DFT. rev-vdW-DF2 made the structures and vibrations, from starts that learned potentials proposed, and r²SCAN+rVV10, optB88-vdW and RPBE are single points on those structures. optB88-vdW is close kin to rev-vdW-DF2, so their agreement shows little, and RPBE has no dispersion, so it binds large fragments too weakly. A star marks what is adsorbed. Each fragment is alone in its cell on a clean face, where a film that grows is crowded and rough. Energies are electronic, with no zero-point energy unless they say so. Against 9 binding energies of H, O and small molecules on Ru, Rh and Ir, derived from measurements, the mean absolute error was 0.33 eV (29% of the mean size) in rev-vdW-DF2, 0.49 (43%) in r²SCAN+rVV10, 0.33 (29%) in optB88-vdW and 0.29 (25%) in RPBE. In rev-vdW-DF2, all of them were too strong. RPBE's error is mostly that of NH₃ and two alkanes, which it binds too weakly or not at all. In rev-vdW-DF2, 7 differences between them of over 0.2 eV (0.61 on average) were 25% off, and 100% had the right sign. So rev-vdW-DF2 missed our pass mark (0.2 eV and 25%, with differences under 50% off and 85% right in sign). Trends between faces are barely tested. No measured case had a halogen, a precursor or a large ligand, or was on Mo or a compound."], "members": [{"member": "CoAl(110)", "rev-vdW-DF2": 5.18, "r²SCAN+rVV10": 5.9, "optB88-vdW": 5.22, "RPBE": 8.1}, {"member": "NiAl(110)", "rev-vdW-DF2": 7.07, "r²SCAN+rVV10": 7.77, "optB88-vdW": 7.02, "RPBE": 10.0}], "agreement": {"margin": 0.05, "all methods but RPBE": {"on_each_member's_sign": {"agree": 2, "disagree": 0}, "on_each_pair's_order": {"agree": 1, "disagree": 0}}, "all methods": {"on_each_member's_sign": {"agree": 2, "disagree": 0}, "on_each_pair's_order": {"agree": 1, "disagree": 0}}, "r²SCAN+rVV10 against rev-vdW-DF2": {"on_each_member's_sign": {"agree": 2, "disagree": 0}, "on_each_pair's_order": {"agree": 1, "disagree": 0}, "mean_difference": 0.71, "mean_absolute_difference_as_percent_of_the_mean_size": 11.6, "mean_absolute_difference_in_changes_between_members_as_percent_of_their_mean_size": 1.1}, "optB88-vdW against rev-vdW-DF2": {"on_each_member's_sign": {"agree": 2, "disagree": 0}, "on_each_pair's_order": {"agree": 1, "disagree": 0}, "mean_difference": -0.005, "mean_absolute_difference_as_percent_of_the_mean_size": 0.7, "mean_absolute_difference_in_changes_between_members_as_percent_of_their_mean_size": 4.8}, "RPBE against rev-vdW-DF2": {"on_each_member's_sign": {"agree": 2, "disagree": 0}, "on_each_pair's_order": {"agree": 1, "disagree": 0}, "mean_difference": 2.92, "mean_absolute_difference_as_percent_of_the_mean_size": 47.8, "mean_absolute_difference_in_changes_between_members_as_percent_of_their_mean_size": 0.5}}}]}